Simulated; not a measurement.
{"formula": "Y3ZnGa3", "space_group": "C2/m", "property": "Bader charges", "method": {"name": "r²SCAN, with Bader's analysis of the density", "program": "our DFT code", "known_error": "In our tests on over 100 crystals, our DFT code's and VASP's mean charges of an element differed by 0.01 e in the median, and by about 0.3 e at most, in perchlorates, where our DFT code's match a calculation with all the electrons."}, "notes": ["Sites are numbered by element in the order of the structure's list, and are given only where an element's atoms differ by 0.05 e or more.", "A Bader charge is not an oxidation state: in a salt it's usually smaller, and in an alloy it also counts how the atoms share the space.", "Our own script averages the atoms' charges, and gives any maximum of the density on a bond between two like atoms of a non-metal or metalloid to those atoms.", "Electrons between the atoms, as in an electride, count as an atom's unless the density has a maximum there."], "caution": "The crystal's structure or ground state is in some doubt; see the notes after the results.", "structure": {"cell": {"a": 10.723, "b": 4.344, "c": 14.166, "beta": 110.52}, "sites": [["Y", "4i", 0.038, 0, 0.3812], ["Y", "4i", 0.1021, 0, 0.9213], ["Y", "4i", 0.2435, 0, 0.2228], ["Zn", "4i", 0.2531, 0, 0.6059], ["Ga", "4i", 0.3706, 0, 0.4554], ["Ga", "4i", 0.3894, 0, 0.9252], ["Ga", "4i", 0.463, 0, 0.7677]], "relaxed_in": "r²SCAN", "starting_structure": "a calculated one from the Alexandria database"}, "values": {"mean_charges_e": {"Y": 1.56, "Zn": -0.6, "Ga": -1.36}, "charges_of_unlike_sites_e": {"Ga1": -0.89, "Ga2": -1.6, "Ga3": -1.59}, "mean_basin_volumes_Å3": {"Y": 17.6, "Zn": 20.0, "Ga": 27.2}}, "ground_state": {"method": "r²SCAN", "program": "our DFT code", "energy_above_hull_meV_per_atom": 18, "magnetic_order": "ferromagnetic"}, "notes_on_the_results": {"notes": ["The remaining notes are on the crystal's structure and ground state.", "DFT often gives a metal weak moments that the real one lacks, so this one's may not be real."]}, "run_times": {"this_property": ["Our DFT code, r²SCAN single point with Bader charges (14 atoms, 288 k-points, spin-polarised): 61 s on 16 vCPUs (AMD EPYC)."]}}